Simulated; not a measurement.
{"formula": "Ba3P6O6N8", "space_group": "P-3", "property": "point defect", "of": {"defect": "La on Ba's site", "site": ["Ba", "1a", 0, 0, 0]}, "method": {"name": "r²SCAN supercell at one k-point, searched from several starting structures in PBEsol, relaxed in VASP, given its energies by single points in our DFT code, corrected for its size, and set against HSE06's band edges", "program": "VASP 6.6.1 for the supercells' structures, with our DFT code for their energies, our DFT code for the band edges and the permittivity, and pydefect 0.10.1 for the correction", "known_error": "Twenty donors' levels were 0.15 eV from measured ones on average, but the seven deeper than 0.1 eV were 0.4 off and the worst 1.4; formation energies were 0.5 eV off for Schottky and Frenkel pairs, nearly all in halides, and a like calculation of neutral oxygen vacancies was 0.8 eV off. All those tests but the oxygen vacancies' had VASP's energies for the supercells, and not our DFT code's. The cells weren't relaxed again in our DFT code, which would usually change the energies only slightly."}, "notes": ["Where La has a partly filled d or f shell, its levels are less sure, since r²SCAN misplaces such a shell.", "This La has its usual valence at a charge of +1, so at −1 and −3 the last electrons may be trapped on the host's atoms beside it. Only the nearest neighbours are listed, so longer bonds may be left out. HSE06 often makes so wide a gap too narrow, by a few tenths of an eV or, in the widest, by over 2 eV, so levels may lie further from one edge or both than is given, and one just inside the true gap may be missed. The edges' error also passes into the formation energies of charged states, and of those with a shallow or localised carrier.", "The remaining notes are on the crystal's structure and ground state.", "The gap in r²SCAN is typically 20 to 30% too narrow, by our tests."], "caution": "Some of these results are doubtful; see the notes after them.", "values": {"host_band_gap_eV": 6.03, "stable_charges": [1, -1], "further_charges_may_be_stable": true, "transition_levels": [{"charges": "+1/-1", "above_valence_band_eV": 3.54, "below_conduction_band_eV": 2.49}], "formation_energy_with_fermi_level_at_valence_band_top_eV": {"+1": -1.54, "0": 2.75, "-1": 5.53}, "formation_energy_with_fermi_level_in_mid_gap_eV": 1.47, "growth_for_these_energies": {"chemical_potentials_from_elements_at_0_K_eV": {"La": -4.38, "Ba": -3.38}, "in_equilibrium_with": ["solid Ba₃P₁₄ from the Materials Project", "solid BaP₁₀ from the Materials Project", "solid Ba₃(PO₄)₂ from the Materials Project", "solid LaPO₄ from the Materials Project"]}}, "structure": {"cell": {"a": 7.419, "c": 6.333}, "sites": [["Ba", "1a", 0, 0, 0], ["Ba", "2d", "1/3", "2/3", 0.1146], ["P", "6g", 0.1763, 0.4002, 0.6027], ["O", "6g", 0.0772, 0.3679, 0.8211], ["N", "2d", "1/3", "2/3", 0.5724], ["N", "6g", 0.0229, 0.3283, 0.4019]], "relaxed_in": "r²SCAN", "starting_structure": "a measured one from the Crystallography Open Database"}, "ground_state": {"method": "r²SCAN", "program": "our DFT code", "energy_above_hull_meV_per_atom": 0, "magnetic_order": "none"}, "notes_on_the_results": {"notes": ["Charges from +1 to −3 were calculated, in a supercell of 69 atoms whose images lie 9.8 Å apart. There, at one mean-value k-point, away from Γ, VASP relaxed 19 defect structures with PBEsol, and then, with r²SCAN, the best at each charge that the defect held. A relaxation stops, often at its first step in the second functional, once it is predicted to gain under 4 meV more in the first or 8 meV in the second, and that gain is counted. One that runs out of steps may have up to 50 meV left. The size correction (after Kumagai and Oba) uses a static permittivity of 9.9 to 11.0 by axis. Of two sites it is on the one that is lowest at a charge of +1, by 0.14 eV in PBEsol. Its other charges were started only there, and on another site its levels may differ.", "Aligned by the mean electrostatic potential, HSE06's valence-band top lies 0.64 eV below r²SCAN's, and its conduction-band bottom 0.28 eV above r²SCAN's, whose gap is 5.11 eV with the supercell's settings. Unless it is said below, a deep level stays put while those edges move, so its depth changes by that edge's shift.", "The formation energies and levels are from single points in our DFT code with r²SCAN, at the same k-point, on the structures that VASP relaxed: the perfect cell's and the defect's at charges of +1, 0, −1, −2 and −3. The elements' energies are our DFT code's too, as the chemical potentials are. The structures, the spins and the orbitals that decide which states count are VASP's. So are r²SCAN's own gap and band edges above.", "The level (+1/−1) takes more than one electron at once (negative U), and there the charge 0 lies 0.76 eV higher.", "At a charge of +1, it has 6 O at 2.56 Å, where Ba had 6 O at 2.74 Å. At a charge of −1, it has 6 O at 2.50 to 2.65 Å and 1 P at 2.84 Å, where Ba had 6 O at 2.74 Å, and one P atom has moved 1.2 Å towards the defect's site. At a charge of −3, it has 6 O at 2.48 to 2.69 Å and 2 P at 2.83 Å, where Ba had 6 O at 2.74 Å, and 2 P atoms have moved 1.2 Å towards the defect's site.", "By these energies the crystal can't form from N₂ and O₂ at 1000 K and 1 bar (−1.03 eV for N and −1.10 eV for O), so the growth that needs the least of those gases is taken, whether or not it is the best.", "Where this defect's charge is −1, −2 or −3, an atom has left its site, or a carrier lies some way off, so the defect has no clear centre. The size correction's point charge is then put at whichever of several places, among the defect's parts, makes the correction largest. One point charge describes so extended a defect only roughly, so those energies and their levels are less sure.", "At a charge of −3, but for the move of the conduction-band bottom to HSE06's, electrons are bound hardly more deeply than in the perfect crystal, if at all, and may lie on the host. So that charge isn't counted. Whether a charge more negative than −1 is stable isn't known, since that turns on an energy that this method can't give.", "These numbers aren't settled, and are only for information. Counted from the valence-band top, the runs put the level (−1/−3) at 4.19 eV.", "With the Fermi level less than 1.54 eV above the valence-band top, or near enough to the conduction-band bottom, its energy may be below zero, and if so it would form until it had pushed the Fermi level back.", "At one or more charges, the potentials at the distant atoms, on which the correction for the supercell's size is aligned, disagree among themselves. So that correction is unusually uncertain there, and the values that it's likeliest to spoil aren't given."]}, "run_times": {"this_property": ["Our DFT code, r²SCAN single point (23 atoms, 36 k-points): 11 s on 4 vCPUs (AMD EPYC).", "Our DFT code, HSE06 single point with band energies (23 atoms, 18 k-points, bands at 2 k-points): 61 s on 16 vCPUs (AMD EPYC).", "Our DFT code, r²SCAN single point with band energies (23 atoms, 80 k-points, bands at 4 k-points): 15 s on 4 vCPUs (AMD EPYC).", "Our DFT code, r²SCAN DFPT Γ-point phonons, permittivity and Born charges with their ground state (23 atoms, 36 k-points, further k-points of its own for the field's response): 33 s on 16 vCPUs (AMD EPYC).", "pydefect, finite-size charge corrections, 20 runs: 2 to 3 s each on 4 vCPUs (AMD EPYC), summing to 52 s.", "Our DFT code, r²SCAN single point, 6 runs (69 atoms, 1 k-point): from 28 s (charged cell) to 90 s (spin-polarised, charged cell) on 4 vCPUs (Intel Xeon), summing to 5.0 min.", "Its runs, timed or not, include those on the perfect crystal, and any on an element, but not those behind its hull of competing phases."]}}